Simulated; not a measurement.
{"formula": "MgNbNi2", "space_group": "P4/mmm", "property": "electric field gradients and quadrupole couplings", "method": {"name": "r²SCAN", "program": "our DFT code", "known_error": "In our tests on 74 crystals, 83 quadrupole couplings of various elements lay typically 10% from the measured ones, and within 25% four times in five, though small ones can be far off."}, "notes": ["The gradients are for atoms at rest. Vzz is the tensor's principal value of largest size. A coupling is the size of eQVzz/h, for the isotope's tabulated quadrupole moment Q (Stone, IAEA, INDC(NDS)-0833, 2021).", "The gradient at Ni is less sure than the known error says. In our repeats of gradients over 0.3 × 10²¹ V/m² that passed our other checks, our DFT code's and VASP's sizes differed by over a quarter at 17 of 48 sites of Ni and 12 of 44 of Ir, against 4% of all others."], "caution": "Some of these results are doubtful; see the notes after them.", "values": {"sites": {"Mg": {"Vzz_1e21_V_per_m2": -0.05, "asymmetry": 0.0, "isotope": "25Mg", "quadrupole_coupling_size_MHz": 0.256, "highest_NQR_line_MHz": 0.077}, "Nb": {"Vzz_1e21_V_per_m2": -2.08, "asymmetry": 0.0, "Vzz_axis": "along c", "isotope": "93Nb", "quadrupole_coupling_size_MHz": 16.1, "highest_NQR_line_MHz": 2.68}, "Ni": {"Vzz_1e21_V_per_m2": -0.16, "asymmetry": 0.0, "isotope": "61Ni", "quadrupole_coupling_size_MHz": 0.646, "highest_NQR_line_MHz": 0.323}}}, "structure": {"cell": {"a": 2.803, "c": 7.047}, "sites": [["Mg", "1a", 0, 0, 0], ["Nb", "1b", 0, 0, 0.5], ["Ni", "2h", 0.5, 0.5, 0.247]], "relaxed_in": "r²SCAN", "starting_structure": "a calculated one from the Alexandria database"}, "ground_state": {"method": "r²SCAN", "program": "our DFT code", "energy_above_hull_meV_per_atom": 75, "magnetic_order": "none"}, "notes_on_the_results": {"notes": ["By Löwdin's projections, Nb's d orbitals hold 4.50 electrons, and dxy + dx²−y² − (dxz + dyz)/2 − dz² is +0.15, with z along the axis of Vzz. These counts move charge from anions to cations, so they compare only between sites with like neighbours, and to about 0.03 electron. A positive imbalance makes Vzz more positive, but uneven p orbitals, which aren't counted, often outweigh it.", "At Mg and Ni, a coarser mesh of k-points may change the gradient by up to a quarter, or by 0.04 × 10²¹ V/m² where it is small."]}, "run_times": {"this_property": ["Our DFT code, r²SCAN single point with electric field gradients (4 atoms, 17,248 k-points): 13 s on 16 vCPUs (AMD EPYC).", "Our DFT code, r²SCAN single point with electric field gradients (4 atoms, 7,056 k-points): 28 s on 4 vCPUs (AMD EPYC).", "Our DFT code, r²SCAN single point (4 atoms, 3,888 k-points): 27 s on 4 vCPUs (AMD EPYC).", "Together these used 7.1 vCPU-minutes."]}}